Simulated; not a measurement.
{"reaction": "SiH3(OCH2CF3) → SiH2 + CF3CH2OH", "what": "Reductive elimination of H–OCH2CF3 from (2,2,2-trifluoroethoxy)silane, in the gas", "ligands": {"OCH2CF3": "2,2,2-trifluoroethoxo"}, "about": "Each species is calculated as one uncharged molecule in vacuum, in its lowest form found, whatever its form in a real solid, liquid or vapour. Molecules are chosen to fill series, and some have never been made.", "series": ["Reductive elimination of H–X from SiH3X, in the gas"], "method": {"program": "The DFT code, in Gaussian basis sets, with all electrons and scalar relativity (X2C).", "structures": "Shapes, conformers and spins were searched with the learned potential OrbMol-v2. The lowest few of each spin were then relaxed in PBE0-D3(BJ), which also gave the harmonic vibrations. That used x2c-TZVPPall on C and H, and the energies' basis on other atoms.", "energies": "Single points on those structures, each with a search for lower electronic states, in x2c-TZVPPall (quadruple zeta from K on) with added diffuse functions, and with no counterpoise correction. Open shells are unrestricted, and so is a singlet where that lowers it. Each species has the spin that is lowest in ωB97M-V, which is the main method. ωB97M(2) is a double hybrid.", "CCSD(T)": "On restricted Hartree–Fock orbitals, in x2c-TZVPPall, plus MP2's change on going to x2c-QZVPPall with added diffuse functions. Hf to Hg instead have cc-pwCVTZ-PP and cc-pwCVQZ-PP, with core potentials. The valence is correlated, with any shells just under it, and the rest is frozen. It isn't extrapolated to a complete basis.", "thermal_terms": "An ideal gas at 1 bar, of rigid rotors with PBE0-D3(BJ)'s unscaled harmonic vibrations. The entropy of modes under about 100 cm⁻¹ is damped by Grimme's formula. Only one conformer counts, so entropies and free energies of floppy molecules are rough. All the methods share these terms, and the spin–orbit shift.", "charges_and_bond_orders": "Intrinsic charges and spin populations come from the DFT code's own form of intrinsic atomic orbitals, and bond orders are Wiberg–Mayer indices in similar orbitals.", "spin_orbit_coupling": "Only degenerate radicals' first-order lowering is counted, from their PBE0 orbitals, or for a free atom from the DFT code's built-in PBE atom."}, "check_against_measurements": "This reaction counts as unchecked, as the check had too few cases like it. On 16 measured enthalpies of reductive elimination (of H2, CH4, SiH4 or a halogen, mostly from groups 13 and 14), ωB97M-V is off by a mean of 11 kJ/mol (3.7%), and passes the marks that were set beforehand.", "check_of_the_search": "Of 139 random reactions that were searched again, with 2.5 times the effort and other random starts, 0 of 263 species and 2 of 32 saddles came out over 4 kJ/mol lower. The largest fall in a barrier was 41 kJ/mol (13%). The reaction enthalpies moved by a mean of 0.1 kJ/mol (0.04%). That leaves out 1 whose repeat hadn't ended.", "products_less_reactants": {"enthalpy_at_298_K_kJ_per_mol": {"ωB97M-V": 304.0, "PBE0-D3(BJ)": 310.9, "r²SCAN-D4": 325.1, "ωB97M(2)": 309.0, "CCSD(T)": 307.4}, "agreement": "The 5 values agree on its sign. They span 21 kJ/mol, or 7% of ωB97M-V's.", "its_parts_kJ_per_mol": {"ωB97M-V electronic energy": 309.2, "spin–orbit shift": 0.0, "PBE0-D3(BJ) zero-point energy": -9.6, "heating to 298 K": 4.3}, "PBE0-D3(BJ)_entropy_at_298_K_J_per_mol_K": 160, "ωB97M-V_Gibbs_energy_at_1_bar_kJ_per_mol": {"298 K": 256, "500 K": 222, "700 K": 188}, "D3(BJ)_dispersion's_part_of_PBE0's_value_kJ_per_mol": 7.0}, "barrier": {"path": "One step, in the reactant's spin, in which a hydrogen moves from the centre to the ligand, which leaves. No other mechanism was searched, and one may be faster.", "search": "It's the lowest found in 24 tries with the learned potential OrbMol-v2, refined in PBE0-D3(BJ). It was followed downhill to both sides in PBE0-D3(BJ) too.", "check_against_measurements": "This reaction counts as unchecked, as the check had too few cases like it. A check on 9 measured activation energies (of β-hydride elimination from alkyls of B, Al and Ga, and of the decay of SiH4, Si2H6 and GeH4) missed its marks, as only 5 gave a saddle in PBE0. With ωB97M-V added for such saddles, 9 of the same cases give one, and ωB97M-V is off by a mean of 10 kJ/mol (6.3%), and most on Si2H6, whose saddle lies under its products. Its changes between like molecules are 83% off, and too few are clear for a verdict.", "from_the_separate_reactants_to_the_saddle_without_tunnelling": {"enthalpy_at_298_K_kJ_per_mol": {"ωB97M-V": 321.5, "PBE0-D3(BJ)": 309.4, "r²SCAN-D4": 306.4, "ωB97M(2)": 326.0, "CCSD(T)": 325.8}, "agreement": "The 5 values agree on its sign. They span 20 kJ/mol, or 6% of ωB97M-V's.", "its_parts_kJ_per_mol": {"ωB97M-V electronic energy": 331.9, "spin–orbit shift": 0.0, "PBE0-D3(BJ) zero-point energy": -10.6, "heating to 298 K": 0.3}, "PBE0-D3(BJ)_entropy_at_298_K_J_per_mol_K": 3, "ωB97M-V_Gibbs_energy_at_1_bar_kJ_per_mol": {"298 K": 321, "500 K": 320, "700 K": 319}, "D3(BJ)_dispersion's_part_of_PBE0's_value_kJ_per_mol": 0.6}, "saddle_in_PBE0-D3(BJ)": {"imaginary_wavenumber_cm⁻¹": 1498, "breaking": [{"bond": "Si–H", "length_Å": 1.635, "order": 0.58}, {"bond": "Si–O", "length_Å": 1.905, "order": 0.65}], "forming": [{"bond": "O–H", "length_Å": 1.249, "order": 0.35}], "moving_hydrogen's_intrinsic_charge_e": 0.23, "centre's_intrinsic_charge_e": 0.37, "atoms_Å": "Si 0.000 0.000 0.000; H 1.143 -1.106 0.380; H -1.418 -0.440 -0.202; H 0.174 1.088 -1.010; F 1.892 -3.599 -2.341; C 1.216 -3.791 -1.209; F 2.105 -3.925 -0.221; F 0.546 -4.945 -1.319; C 0.241 -2.668 -0.928; O 0.936 -1.453 -0.802; H -0.469 -2.603 -1.756; H -0.306 -2.923 -0.014"}}, "rates": {"method": "Transition-state theory for this one path, with no tunnelling or recrossing. It's capped where the step or its reverse would outrun the collisions of hard spheres 5 Å across. It's the forward rate alone, in the high-pressure limit, so a small molecule at a reactor's pressure can be far slower, and a surface far faster. The rates aren't checked against measurements, and an error of 10 kJ/mol changes one 8-fold at 300 °C. The methods share their entropies, whose error can be tenfold too, and isn't in the spread.", "200 °C": {"log10_of_the_rate_per_s": {"ωB97M-V": -22.3, "PBE0-D3(BJ)": -21.0, "r²SCAN-D4": -20.6, "ωB97M(2)": -22.8, "CCSD(T)": -22.8}, "spread_across_methods_in_powers_of_ten": 2.2, "in_ωB97M-V": {"set_by": "the saddle", "ΔH_kJ_per_mol": 321, "log10_of_the_prefactor_of_exp(−ΔH/RT)_per_s": 13.2}}, "300 °C": {"log10_of_the_rate_per_s": {"ωB97M-V": -16.0, "PBE0-D3(BJ)": -14.9, "r²SCAN-D4": -14.6, "ωB97M(2)": -16.4, "CCSD(T)": -16.4}, "spread_across_methods_in_powers_of_ten": 1.8, "in_ωB97M-V": {"set_by": "the saddle", "ΔH_kJ_per_mol": 321, "log10_of_the_prefactor_of_exp(−ΔH/RT)_per_s": 13.2}}, "400 °C": {"log10_of_the_rate_per_s": {"ωB97M-V": -11.6, "PBE0-D3(BJ)": -10.7, "r²SCAN-D4": -10.4, "ωB97M(2)": -11.9, "CCSD(T)": -11.9}, "spread_across_methods_in_powers_of_ten": 1.5, "in_ωB97M-V": {"set_by": "the saddle", "ΔH_kJ_per_mol": 321, "log10_of_the_prefactor_of_exp(−ΔH/RT)_per_s": 13.3}}}, "species": [{"species": "SiH3(OCH2CF3)", "name": "(2,2,2-trifluoroethoxy)silane", "formula": "C2H5F3OSi", "spin": "singlet", "starts_relaxed": {"by the learned potential": 24, "by DFT, until clearly higher": 3}, "in_PBE0-D3(BJ)": {"bonds_to_the_centre": [{"ligand": "H", "count": 3, "distances_Å": {"Si–H": 1.482}, "bond_order": 0.92, "relaxed_force_constant_N_per_m": 286, "ligand's_intrinsic_charge_e": -0.14}, {"ligand": "OCH2CF3", "count": 1, "distances_Å": {"Si–O": 1.655}, "bond_order": 0.76, "relaxed_force_constant_N_per_m": 434, "ligand's_intrinsic_charge_e": -0.47}], "angles_degrees": {"H–Si–H": [110, 111], "H–Si–O": [106, 109, 112]}, "centre's_charge_e": {"intrinsic": 0.9, "Bader": 2.86}, "dipole_moment_D": 1.8, "highest_filled_level_eV": -8.76, "orbital_gap_eV": 8.45, "zero_point_energy_kJ_per_mol": 192.1, "entropy_at_298_K_J_per_mol_K": 374, "strongest_harmonic_infrared_bands_[cm⁻¹,km/mol]": [[969, 209], [982, 112], [1192, 391], [1214, 228], [1310, 139]], "atoms_Å": "Si 0.000 0.000 0.000; H 0.927 0.730 -0.897; H 0.725 -0.418 1.230; H -1.159 0.857 0.333; F 0.507 -2.600 -2.999; C 0.990 -2.798 -1.773; F 2.009 -1.942 -1.600; F 1.489 -4.039 -1.722; C -0.065 -2.619 -0.700; O -0.625 -1.348 -0.728; H -0.846 -3.360 -0.884; H 0.413 -2.848 0.260"}}, {"species": "SiH2", "name": "silylene", "formula": "H2Si", "spin": "singlet", "spins_tried": ["singlet", "triplet"], "starts_relaxed": {"by the learned potential": 14, "by DFT, until clearly higher": 6}, "in_PBE0-D3(BJ)": {"bonds_to_the_centre": [{"ligand": "H", "count": 2, "distances_Å": {"Si–H": 1.525}, "bond_order": 0.98, "relaxed_force_constant_N_per_m": 239, "ligand's_intrinsic_charge_e": -0.12}], "angles_degrees": {"H–Si–H": [91]}, "centre's_charge_e": {"intrinsic": 0.23, "Bader": 1.36}, "dipole_moment_D": 0.16, "highest_filled_level_eV": -6.89, "orbital_gap_eV": 3.77, "zero_point_energy_kJ_per_mol": 30.5, "entropy_at_298_K_J_per_mol_K": 208, "strongest_harmonic_infrared_bands_[cm⁻¹,km/mol]": [[1009, 74], [2042, 479]], "atoms_Å": "Si 0.000 0.000 0.000; H -1.239 -0.856 0.246; H 0.580 -1.053 -0.939"}}, {"species": "CF3CH2OH", "name": "2,2,2-trifluoroethanol", "formula": "C2H3F3O", "smiles": "OCC(F)(F)F", "spin": "singlet"}], "run_times": ["search over shapes, conformers and spins, with the learned potential OrbMol-v2, 3 runs (3 to 12 atoms): 11 to 38 s each on 4 vCPUs (AMD EPYC).", "PBE0-D3(BJ) relaxations and vibrations, in the DFT code, 3 runs (3 to 12 atoms): 23 to 94 s each on 4 vCPUs (AMD EPYC, Intel Xeon).", "single points in four functionals, with PBE0's charges and bond orders, in the DFT code, 4 runs (3 to 12 atoms): 11 to 98 s each on 4 vCPUs (AMD EPYC).", "CCSD(T) in a triple-zeta basis, and MP2 in a quadruple-zeta one, in the DFT code, 2 runs (12 atoms): 76 to 89 s each on 16 vCPUs (Intel Xeon).", "CCSD(T) in a triple-zeta basis, and MP2 in a quadruple-zeta one, in the DFT code (3 atoms): 5 s on 4 vCPUs (AMD EPYC).", "CCSD(T) in a triple-zeta basis, and MP2 in a quadruple-zeta one, in the DFT code (9 atoms): 47 s on 8 vCPUs (AMD EPYC).", "search for the saddle point, with the learned potential OrbMol-v2 (12 atoms): 177 s on 4 vCPUs (AMD EPYC).", "PBE0-D3(BJ) saddle search and vibrations, in the DFT code (12 atoms): 227 s on 4 vCPUs (AMD EPYC)."]}